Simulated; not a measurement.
{"formula": "Y5AgTe4", "space_group": "I4/m", "property": "surface energy and work function", "of": {"face": "(1 0 1)", "terminations": ["Te, with Y at 0.48 Å and Te at 0.96 Å beneath it as cut", "Y, with Te at 0.46 Å, Y at 0.96 Å and Ag at 1.47 Å beneath it as cut"]}, "method": {"name": "r²SCAN+rVV10 on a slab", "program": "dft", "known_error": "In our r²SCAN tests, work functions were 0.2 eV too low on average and up to 0.7 (37 faces of 16 crystals), and five elements' mean surface energies within 21% of measurement; compounds' are untested."}, "notes": ["The surface stress is rough: in our test on one face of a metal, it went from 0.8 to 1.9 N/m with the mesh and the thickness.", "The cut breaks 14.5 Y–Te (3.07 to 3.12 Å) and 1.8 Ag–Y (3.07 Å) bonds per nm², for the two new faces together.", "The slab's two sides differ, so its energy and stress are their means, and any pair of numbers is in the order of the terminations.", "The slab is bare and stoichiometric. A learned potential (PET-OMat) chose its cut and starting positions, from which r²SCAN+rVV10 relaxed it, with its middle held. A reconstruction may have been missed, and no other thickness was tried.", "The values leave out spin–orbit coupling."], "structure": {"cell": {"a": 9.637, "c": 6.136}, "sites": [["Ag", "2a", 0, 0, 0], ["Y", "2b", 0, 0, 0.5], ["Y", "8h", 0.0985, 0.2833, 0], ["Te", "8h", 0.1945, 0.5923, 0]], "relaxed_in": "r²SCAN+rVV10", "starting_structure": "a calculated one from the Alexandria database", "slab": {"atoms": 30, "thickness_A": 15.5, "surface_cell": {"a": 7.47, "b": 7.47, "gamma": 80.3}}}, "values": {"mean_surface_energy_J_per_m2": 1.05, "work_function_eV": [3.9, 3.19], "mean_tensile_surface_stress_averaged_over_directions_N_per_m": 0.5, "outer_atoms_move_out_from_slab_middle_A": [{"Te": 0.1}, {"Y": -0.31}]}, "ground_state": {"method": "r²SCAN+rVV10", "program": "dft", "energy_above_hull_meV_per_atom": 21, "magnetic_order": "none"}, "notes_on_the_results": {"notes": ["Another cut of this face gives 1.03 J/m², as the mean of its two sides.", "Another cut of this face gives 1.03 J/m²."]}, "run_times": {"this_property": ["The learned potential PET-OMat, first guess at the structure, which DFT may not use (10 atoms): 11 s on 4 vCPUs (Intel Xeon).", "The learned potential PET-OMat, screening and relaxations of candidate slabs, 3 runs (at most 112 atoms): from 38 s (1 face) to 3.3 min (14 faces) on 16 vCPUs, summing to 4.7 min.", "r²SCAN+rVV10 relaxation in a fixed cell, 5 runs (cell with vacuum): from 41 s (20 atoms, 36 k-points, 4 steps) to 5.3 min (60 atoms, 15 k-points, 6 steps) on 16 vCPUs (Intel Xeon), summing to 13 min.", "r²SCAN+rVV10 single point, 9 runs: from 44 s (20 atoms, 81 k-points, cell with vacuum) to 6.0 min (60 atoms, 32 k-points, cell with vacuum) on 16 vCPUs, summing to 21 min.", "Together these used 10 vCPU-hours.", "These runs were for 5 cuts of its faces together."]}}